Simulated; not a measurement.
{"formula": "Be2(BO3)(OH)", "space_group": "Pbca", "property": "relaxed structure and ground state", "method": {"name": "PBE", "program": "dft", "in_general": "The crystal is relaxed with density functional theory in a plane-wave PAW code, using PBE, a GGA functional, with spin. DFT starts from a learned potential's guess (PET-MAD or PET-OMat) where that lies near the starting structure, and from the starting structure too where the guess goes far. A few collinear magnetic orders are tried wherever a moment survives, and the relaxation keeps the starting symmetry unless such an order lowers it. All this is at 0 K, for perfectly ordered crystals, without zero-point energy, spin–orbit coupling, a Hubbard U or long-range dispersion forces."}, "values": {"volume_Å3_per_atom": 8.51, "density_g_per_cm3": 2.29, "formation_energy_eV_per_atom": -2.358, "band_gap_eV": 5.84, "least_direct_gap_eV": 5.84, "magnetic_order": "none"}, "structure": {"cell": {"a": 4.459, "b": 9.946, "c": 12.282}, "sites": [["Be", "8c", 0.2229, 0.2394, 0.0683], ["Be", "8c", 0.2385, 0.0055, 0.1888], ["H", "8c", 0.0413, 0.1796, 0.7221], ["B", "8c", 0.226, 0.1095, 0.3917], ["O", "8c", 0.0831, 0.6049, 0.1045], ["O", "8c", 0.118, 0.6895, 0.464], ["O", "8c", 0.1201, 0.5398, 0.3122], ["O", "8c", 0.2074, 0.1562, 0.673]], "relaxed_in": "PBE", "starting_structure": "a calculated one from the Materials Project", "before_relaxation": {"space_group": "Pbca", "cell": {"a": 4.431, "b": 9.731, "c": 12.124}, "sites": [["Be", "8c", 0.222, 0.2354, 0.068], ["Be", "8c", 0.2397, 0.0004, 0.1893], ["H", "8c", 0.0369, 0.1876, 0.7247], ["B", "8c", 0.2262, 0.1046, 0.3938], ["O", "8c", 0.0829, 0.5985, 0.1021], ["O", "8c", 0.118, 0.6865, 0.4662], ["O", "8c", 0.1188, 0.5357, 0.3127], ["O", "8c", 0.2042, 0.1638, 0.6757]]}}, "notes_on_the_results": {"notes": ["Relaxed Be₂(BO₃)(OH): space group Pbca, 64 atoms in the primitive cell, 8.51 Å³ per atom, 2.29 g/cm³", "Neighbours: Be1 and Be2 have 4 O at 1.63 to 1.68 Å [BeO₄ tetrahedron, angles 105 to 117°]. H has 1 O at 0.98 Å, and faces 1 O at 1.98 Å (O–H···O 159°). B has 3 O at 1.38 Å. O1, O2 and O3 have 1 B at 1.38 Å and 2 Be at 1.63 to 1.68 Å. O4 has 1 H at 0.98 Å and 2 Be at 1.64 and 1.65 Å (Be–O–Be 135°). The shortest Be–Be distance is 2.69 Å.", "Formation energy: −2.358 eV per atom, from hcp Be (space group P6_3/mmc), H₂ molecules, α-rhombohedral B (space group R-3m) and O₂ molecules.", "Magnetism: no moments survive from a start with parallel spins.", "Band gap (PBE): 5.84 eV, direct, at Γ."]}, "run_times": {"this_calculation": ["The learned potential PET-MAD, first guess at the structure, which DFT may not use (64 atoms): 17 s on 4 vCPUs (AMD EPYC).", "PBE single point, 2 runs (64 atoms): 11 s (20 k-points, spin-polarised) and 15 s (72 k-points) on 16 vCPUs (AMD EPYC).", "PBE relaxation (64 atoms, 20 k-points, 7 steps): 9 s on 16 vCPUs (AMD EPYC).", "PBE single point with band energies (64 atoms, 20 k-points, bands at 58 k-points): 14 s on 16 vCPUs (AMD EPYC).", "PBE single point with band energies (64 atoms, 20 k-points, bands at 4 k-points): 14 s on 4 vCPUs (AMD EPYC).", "Together these used 15 vCPU-minutes."]}}